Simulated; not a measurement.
{"formula": "La4Rh3Si", "space_group": "Pmm2", "property": "electric field gradients and quadrupole couplings", "method": {"name": "r²SCAN", "program": "dft", "known_error": "In our tests on 74 crystals, 83 quadrupole couplings of various elements lay typically 10% from the measured ones, and within 25% four times in five, though small ones can be far off."}, "notes": ["The gradients are for atoms at rest. Vzz is the tensor's principal value of largest size. A coupling is the size of eQVzz/h, for the isotope's tabulated quadrupole moment Q (Stone, IAEA, INDC(NDS)-0833, 2021). A site's number counts its element's sites in the structure's order."], "caution": "Some of these results are doubtful; see the notes after them.", "structure": {"cell": {"a": 4.209, "b": 4.292, "c": 10.804}, "sites": [["La", "1a", 0, 0, 0], ["La", "1b", 0, 0.5, 0.2905], ["La", "1c", 0.5, 0, 0.5059], ["La", "1d", 0.5, 0.5, 0.7787], ["Rh", "1a", 0, 0, 0.7397], ["Rh", "1b", 0, 0.5, 0.5524], ["Rh", "1c", 0.5, 0, 0.2075], ["Si", "1d", 0.5, 0.5, 0.0844]], "relaxed_in": "r²SCAN", "starting_structure": "a calculated one from the Alexandria database"}, "values": {"sites": {"La1": {"Vzz_1e21_V_per_m2": 12.7, "asymmetry": 0.2, "Vzz_axis": "along c (towards a neighbouring Rh)", "isotope": "139La", "quadrupole_coupling_size_MHz": 63.4, "highest_NQR_line_MHz": 13.5}, "La2": {"Vzz_1e21_V_per_m2": -8.94, "asymmetry": 0.47, "Vzz_axis": "along a", "isotope": "139La", "quadrupole_coupling_size_MHz": 44.5, "highest_NQR_line_MHz": 9.33}, "La3": {"Vzz_1e21_V_per_m2": -7.7, "asymmetry": 0.12, "Vzz_axis": "along a", "isotope": "139La", "quadrupole_coupling_size_MHz": 38.4, "highest_NQR_line_MHz": 8.21}, "La4": {"Vzz_1e21_V_per_m2": -6.23, "asymmetry": 0.15, "Vzz_axis": "along a", "isotope": "139La", "quadrupole_coupling_size_MHz": 31.0, "highest_NQR_line_MHz": 6.63}, "Rh1": {"Vzz_1e21_V_per_m2": -4.8, "asymmetry": 0.46}, "Rh2": {"Vzz_1e21_V_per_m2": 5.16, "asymmetry": 0.94}, "Rh3": {"Vzz_1e21_V_per_m2": -10.6, "asymmetry": 0.69}, "Si": {"Vzz_1e21_V_per_m2": -1.39, "asymmetry": 0.15}}}, "ground_state": {"method": "r²SCAN", "program": "dft", "energy_above_hull_meV_per_atom": 58, "magnetic_order": "none"}, "notes_on_the_results": {"notes": ["At Rh1, Rh2, Rh3 and Si, a coarser mesh of k-points may change the gradient by up to a quarter, or by 0.04 × 10²¹ V/m² where it is small.", "Where the asymmetry is near 1, Vzz's sign and axis say little."]}, "run_times": {"this_property": ["r²SCAN single point with electric field gradients, 2 runs (8 atoms): 28 s (968 k-points) and 40 s (2,100 k-points) on 16 vCPUs (AMD EPYC)."]}}